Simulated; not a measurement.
{"formula": "Ca3Rh3Zn", "space_group": "Cmcm", "property": "Bader charges", "method": {"name": "r²SCAN, with Bader's analysis of the density", "program": "our DFT code", "known_error": "In our tests on over 100 crystals, our DFT code's and VASP's mean charges of an element differed by 0.01 e in the median, and by about 0.3 e at most, in perchlorates, where our DFT code's match a calculation with all the electrons."}, "notes": ["Sites are numbered by element in the order of the structure's list, and are given only where an element's atoms differ by 0.05 e or more.", "A Bader charge is not an oxidation state: in a salt it's usually smaller, and in an alloy it also counts how the atoms share the space.", "Our own script averages the atoms' charges, and gives any maximum of the density on a bond between two like atoms of a non-metal or metalloid to those atoms.", "Electrons between the atoms, as in an electride, count as an atom's unless the density has a maximum there."], "values": {"mean_charges_e": {"Ca": 1.32, "Rh": -1.29, "Zn": -0.07}, "charges_of_unlike_sites_e": {"Rh1": -1.5, "Rh2": -1.19}, "mean_basin_volumes_Å3": {"Ca": 14.3, "Rh": 28.1, "Zn": 19.0}}, "structure": {"cell": {"a": 4.197, "b": 10.405, "c": 13.405}, "sites": [["Ca", "4c", 0, 0.0039, 0.25], ["Ca", "8f", 0, 0.2867, 0.1061], ["Rh", "4c", 0, 0.7032, 0.25], ["Rh", "8f", 0, 0.4267, 0.5885], ["Zn", "4a", 0, 0, 0]], "relaxed_in": "r²SCAN", "starting_structure": "a calculated one from the Alexandria database"}, "ground_state": {"method": "r²SCAN", "program": "our DFT code", "energy_above_hull_meV_per_atom": 1, "magnetic_order": "none"}, "run_times": {"this_property": ["Our DFT code, r²SCAN single point with Bader charges (14 atoms, 324 k-points): 22 s on 16 vCPUs (AMD EPYC)."]}}